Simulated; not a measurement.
{"formula": "CaMn2F6", "space_group": "P4_2/mnm", "property": "altermagnetism and spin splitting", "method": {"name": "r²SCAN+U (U = 1.7 eV on Mn)", "program": "dft", "known_error": "Its classing of a given order agreed with a second analysis for all 137 antiferromagnets in our tests, so it is as sure as the calculated order and structure."}, "notes": ["The remaining notes are on the crystal's structure and ground state.", "In our tests on five chlorides and bromides, the gap in r²SCAN with a U was up to 1.5 eV too narrow. We have tested no fluoride, whose gap may be several eV too narrow.", "r²SCAN+U can choose the wrong magnetic order, or give one to a crystal that really has none."], "caution": "Some of these results are doubtful; see the notes after them.", "structure": {"cell": {"a": 4.986, "c": 10.163}, "sites": [["Ca", "2a", 0, 0, 0], ["Mn", "4e", 0, 0, 0.3328], ["F", "4f", 0.3154, 0.3154, 0], ["F", "8j", 0.3001, 0.3001, 0.3259]], "relaxed_in": "r²SCAN+U (U = 1.7 eV on Mn)", "starting_structure": "a calculated one from the Alexandria database"}, "values": {"is_altermagnet": false, "largest_spin_moment_within_a_sphere_μB": 4.27, "best_other_order_less_best_altermagnet_meV_per_magnetic_atom": 0.0}, "ground_state": {"method": "r²SCAN+U", "program": "dft", "energy_above_hull_meV_per_atom": 32, "magnetic_order": "antiferromagnetic"}, "notes_on_the_results": {"notes": ["In the calculated order, spins are opposed in all of the Mn–Mn pairs at 3.40 Å and in all at 3.91 Å. The real crystal's pattern can be another.", "It isn't an altermagnet, since an inversion takes one spin's atoms to the other's, which makes the two spins' bands the same at every k-point. Of the orders that were searched, the best altermagnet lies within 0.5 meV per Mn of it, which is too close to rank. That compares the best order of each sort on the structure and k-points of the search's rougher runs, and so leaves out what each gains by relaxing."]}}